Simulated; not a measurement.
{"formula": "K6I3Br2Cl", "space_group": "C2/m", "property": "relaxed structure and formation energy", "method": {"name": "r²SCAN+rVV10", "program": "dft"}, "notes": ["A learned potential took the relaxation's first steps, and DFT finished it. No distortion of lower symmetry was looked for, except any that an order of spins or orbitals brings, so the crystal may be unstable against one.", "The values with spin–orbit coupling rest on a further run, with no atom moved. All the others leave it out.", "The hull is built from a list of measured and predicted phases of these elements, in the same method. Most of those were relaxed by a learned potential and then loosely by DFT, which in a few left the potential's cell as it was.", "A label such as K1 counts that element's sites, in the structure's order.", "The formation energy is relative to bcc K, solid I₂, solid Br₂ and Cl₂ molecules.", "Our list of phases has no other structure of this formula, so none was compared.", "The gap of a halide in r²SCAN+rVV10 is typically 25 to 35% too narrow, by our tests.", "With spin–orbit coupling a gap in r²SCAN+rVV10 is usually too narrow, so it needn't be nearer the real one than the gap without."], "structure": {"cell": {"a": 8.224, "b": 14.242, "c": 8.246, "beta": 109.43}, "sites": [["K", "4i", 0.2511, 0, 0.7292], ["K", "8j", 0.2382, 0.3373, 0.7268], ["I", "2a", 0, 0, 0], ["I", "4g", 0, 0.3306, 0], ["Br", "4h", 0, 0.1663, 0.5], ["Cl", "2d", 0, 0.5, 0.5]], "relaxed_in": "r²SCAN+rVV10", "before_relaxation": {"source": "a calculated one from the Alexandria database", "space_group": "C2/m", "cell": {"a": 8.406, "b": 14.557, "c": 8.472, "beta": 109.33}, "sites": [["K", "4i", 0.2513, 0, 0.7305], ["K", "8j", 0.239, 0.3372, 0.7288], ["I", "2a", 0, 0, 0], ["I", "4g", 0, 0.3312, 0], ["Br", "4h", 0, 0.1663, 0.5], ["Cl", "2d", 0, 0.5, 0.5]]}}, "values": {"formation_energy_eV_per_atom": -1.877, "energy_above_hull_meV_per_atom": 11, "cohesive_energy_eV_per_atom": 3.06, "band_gap_eV": 4.39, "gap_is_direct": true, "least_direct_gap_eV": 4.39, "density_g_per_cm3": 2.96, "volume_Å3_per_atom": 37.95, "magnetic_order": "none", "formation_energy_with_spin_orbit_eV_per_atom": -1.869, "band_gap_with_spin_orbit_eV": 4.08, "least_direct_gap_with_spin_orbit_eV": 4.08, "dimensions_of_bonding": 3, "is_polar": false, "nearest_neighbours_Å": {"K–Cl": 3.2, "K–Br": 3.29, "K–I": 3.44}, "neighbours": {"K1": "1 Cl at 3.22 Å, 2 Br at 3.29 Å and 3 I (2 at 3.46 and 1 at 3.51 Å) [KClBr₂I₃ octahedron, angles 86 to 94°]", "K2": "1 Cl at 3.20 Å, 2 Br at 3.29 Å and 3 I (2 at 3.44 and 1 at 3.49 Å) [KClBr₂I₃ octahedron, angles 86 to 94°]", "I1": "6 K (4 at 3.44 and 2 at 3.51 Å)", "I2": "6 K (2 at 3.44, 2 at 3.46 and 2 at 3.49 Å)", "Br": "6 K at 3.29 Å", "Cl": "6 K (4 at 3.20 and 2 at 3.22 Å)"}, "lowest_mixture_of_other_formulas": [{"formula": "KI", "space_group": "Fm-3m", "share_of_atoms": 0.5, "formation_energy_eV_per_atom": -1.693, "structure_is_from": "the Materials Project"}, {"formula": "KBr", "space_group": "Fm-3m", "share_of_atoms": 0.333, "formation_energy_eV_per_atom": -1.979, "structure_is_from": "the Materials Project"}, {"formula": "KCl", "space_group": "Fm-3m", "share_of_atoms": 0.167, "formation_energy_eV_per_atom": -2.288, "structure_is_from": "the Materials Project"}], "energy_above_that_mixture_meV_per_atom": 11}, "notes_on_the_results": {"notes": ["No moments survive from a start with parallel spins.", "The band gap is direct, at Γ."], "on_the_method": {"known_error": "On compounds with a large volume per atom in our tests, it missed measured formation enthalpies by 0.06 eV per atom and volumes by 1.7% on average. Its competing phases and elements may have used any of our builds. Put on one zero, their energies agreed within 0.13 meV per atom in nine of ten, but about one magnetic run in fifty ended in another state."}}, "run_times": {"relaxation_and_ground_state": ["The learned potential PET-MAD, first guess at the structure, which DFT may not use (12 atoms): 12 s on 4 vCPUs (AMD EPYC).", "r²SCAN+rVV10 single point, 2 runs (12 atoms): 7 s (16 k-points) and 40 s (3×3×3 k-mesh, spin-polarised) on 4 vCPUs (Intel Xeon).", "r²SCAN+rVV10 relaxation, 2 runs (12 atoms): 10 s (3×3×3 k-mesh, 5 steps) and 14 s (100 k-points, 2 steps) on 16 vCPUs (Intel Xeon).", "r²SCAN+rVV10 single point with band energies (12 atoms, 3×3×3 k-mesh, bands at 75 k-points): 15 s on 16 vCPUs (Intel Xeon).", "r²SCAN+rVV10 single point with band energies (12 atoms, 3×3×3 k-mesh, bands at 5 k-points): 9 s on 4 vCPUs (Intel Xeon).", "r²SCAN+rVV10+SOC single point with band energies, 2 runs (12 atoms, 16 k-points): 8 s (bands at 10 k-points) and 12 s (with a search for the band edges over many further k-points) on 16 vCPUs (Intel Xeon).", "Together these used 20 vCPU-minutes."]}}